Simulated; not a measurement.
{"formula": "CaSnO3", "space_group": "Pnma", "property": "the elastic constants, and the bulk, shear and Young's moduli", "method": {"name": "small strains, starting from the crystal as relaxed in revPBE", "program": "our DFT code", "run_in": "revPBE", "as_run": ["Our DFT code strained the relaxed crystal, in revPBE."], "in_general": "The cell is strained slightly along each independent direction, its atoms are relaxed, and the elastic constants are read from the stresses, in the ground state's own method and magnetic order. The moduli are Hill's means for a dense polycrystal at 0 K. They say how a perfect crystal gives at first, and nothing of when it yields or breaks. Our DFT code, VASP or ABINIT gives the forces and stresses, and our own scripts fit the constants to them. Outside our DFT code they also relax the atoms, and they correct VASP's stress for its cutoff."}, "notes": ["Our DFT code strained the relaxed crystal, in revPBE."], "structure": {"cell": {"a": 5.783, "b": 8.052, "c": 5.617}, "sites": [["Ca", "4c", 0.0524, 0.25, 0.4861], ["Sn", "4a", 0, 0, 0], ["O", "4c", 0.4582, 0.25, 0.606], ["O", "8d", 0.2009, 0.5558, 0.6975]], "relaxed_in": "revPBE", "starting_structure": "a measured one from the Crystallography Open Database"}, "values": {"bulk_modulus_in_GPa": 134, "shear_modulus_in_GPa": 75, "Young's_modulus_in_GPa": 189}, "notes_on_the_results": {"notes": ["Elastic constants in GPa (atoms relaxed under strains of about 1%, x along a and y in the plane of a and b): C₁₁ = 251, C₁₂ = 81.0, C₁₃ = 91.9, C₂₂ = 228, C₂₃ = 79.9, C₃₃ = 224, C₄₄ = 67.9, C₅₅ = 74.0, C₆₆ = 83.2.", "A polycrystal, by Hill's mean: bulk modulus 134 GPa, shear modulus 74.8 GPa, Young's modulus 189 GPa, Poisson's ratio 0.26."]}, "run_times": {"this_calculation": ["Our DFT code, revPBE relaxation in a fixed cell for the elastic constants, 6 runs (20 atoms, 72 k-points): from 8 s (4 steps) to 12 s (3 steps) on 16 vCPUs, summing to 56 s.", "Our DFT code, revPBE relaxation in a fixed cell for the elastic constants (20 atoms, 72 k-points, 1 step): 12 s on 4 vCPUs (Intel Xeon).", "Together these used 16 vCPU-minutes."]}}